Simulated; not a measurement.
{"formula": "Eu2NiMnO6", "space_group": "P2_1/c", "property": "Mössbauer parameters", "of": {"nucleus": "151Eu"}, "method": {"name": "r²SCAN", "program": "dft", "known_error": "In our tests its isomer shifts missed 26 measured ones by 1.3 mm/s on average, of a range of 14."}, "notes": ["The parameters are for atoms at rest. Velocities are for the γ ray of 21.54 keV. They are calculated without the U, on the structure and in the magnetic order that r²SCAN+U gave. The coupling is eQVzz, for the ground level's tabulated quadrupole moment Q of +903 mb (Stone, IAEA, INDC(NDS)-0833, 2021).", "The isomer shift is against EuF₃, from the density at the nucleus by a straight line that is fitted to the measured shifts of 26 sites. It spreads the shifts of Eu(II) about half as widely again as they are measured. For Eu(III) it has held only in oxides and a fluoride. Beside Cl and Br, r²SCAN left that ion partly divalent, and its shift 4 mm/s too low. We haven't compared this nucleus's calculated couplings with measured ones.", "Spin–orbit coupling is left out, which can move the gradients at and beside Eu. In our tests it moved some heavy elements' by next to nothing, and Bi's in Bi₂Se₃ by over half.", "The gradients are those of the magnetic state, whose order, uneven filling of the orbitals or slight distortion can give a site a gradient or an asymmetry that the structure's symmetry forbids.", "The remaining notes are on the crystal's structure and ground state.", "r²SCAN puts Eu's filled 4f levels too high, which narrows the gap of a compound of divalent Eu or closes it, and its volume can be 5% too small. It also binds trivalent Eu too weakly, by about 0.6 eV for each Eu atom beyond its usual error, in our test against measurement.", "Beside the open 4f shell of trivalent Ce, Eu or Yb, the gap in r²SCAN+U usually opens at the 4f levels, and was 4 to 8 times too narrow in our tests on five oxides.", "r²SCAN+U can choose the wrong magnetic order, or give one to a crystal that really has none."], "caution": "The crystal's structure or ground state is in some doubt; see the notes after the results.", "values": {"sites": {"Eu": {"isomer_shift_mm_per_s": -0.1, "quadrupole_coupling_mm_per_s": null}}}, "structure": {"cell": {"a": 5.362, "b": 5.44, "c": 9.317, "beta": 125}, "sites": [["Eu", "4e", 0.2443, 0.0447, 0.7495], ["Ni", "2a", 0, 0, 0], ["Mn", "2d", 0.5, 0, 0.5], ["O", "4e", 0.1672, 0.1892, 0.4609], ["O", "4e", 0.273, 0.7064, 0.4606], ["O", "4e", 0.337, 0.0193, 0.2578]], "relaxed_in": "r²SCAN+U (U = 2.4 eV on Ni and 1.7 eV on Mn)", "starting_structure": "a guess, made by putting other elements into another crystal's structure, and relaxing or resizing it with learned potentials"}, "ground_state": {"method": "r²SCAN+U", "program": "dft", "energy_above_hull_meV_per_atom": 0, "magnetic_order": "ferromagnetic"}, "notes_on_the_results": {"notes": ["At Eu the calculation gives a quadrupole coupling eQVzz of −17.12 mm/s, from Vzz = −13.6 at 53° to its shortest bond (to O) and η = 0.59, with Vzz in 10²¹ V/m².", "No quadrupole coupling is given as a value, since the f shell isn't half full, and this calculation can't be relied on for which of its orbitals are filled.", "No hyperfine field is given, since in our tests at Eu and Gd its contact part was 3 to 8 times the whole measured field.", "The remaining notes are on the crystal's structure and ground state.", "Its Eu has a moment of about 6 μB, which marks it as trivalent, or nearly so. The real trivalent ion has no moment in its ground state, since its orbital moment, which is left out here, cancels its spin. r²SCAN+U also puts its one empty majority-spin 4f level at or just above the Fermi level, which closes any real gap or makes it far too narrow.", "The electrons with a U may settle in several states, and this is the lowest that a search found in this cell."]}, "run_times": {"this_property": ["r²SCAN single point (20 atoms, 36 k-points, spin-polarised): 1.8 min on 4 vCPUs (Intel Xeon).", "r²SCAN single point (20 atoms, 392 k-points, spin-polarised): 3.7 min on 16 vCPUs (Intel Xeon).", "r²SCAN single point with electric field gradients, 2 runs (20 atoms, spin-polarised): 3.8 min (392 k-points) and 5.0 min (840 k-points) on 16 vCPUs (Intel Xeon).", "Together these used 3.4 vCPU-hours."]}}